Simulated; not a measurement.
{"formula": "TaOF3", "space_group": "Cmcm", "property": "spin–orbit splittings at the band edges", "method": {"name": "r²SCAN with spin–orbit coupling", "program": "dft", "known_error": "In our tests on 11 semiconductors with no atom heavier than tellurium, r²SCAN's split-off energies were typically 5% under the measured ones (in Carrier and Wei, arXiv:cond-mat/0403409), while its gaps are usually too narrow, and its spin splittings have had only one test against measurement (Sakano et al., arXiv:1205.3005)."}, "notes": ["The bands, and so the gap, were made self-consistent with spin–orbit coupling, with no atom moved.", "The crystal has an inversion, which with time reversal keeps every level twofold, so no band's spins are split.", "Coordinates of k are in the reciprocal axes of the conventional cell.", "The remaining notes are on the crystal's structure and ground state.", "In a wide-gap oxide of Ti, V, Nb, Ta, Mo or W, the gap in r²SCAN+rVV10 is typically 0 to 15% below the measured edge of absorption, by our tests."], "values": {"r²SCAN_gap_without_the_coupling_eV": 3.78, "r²SCAN_gap_with_the_coupling_eV": 3.75, "valence_top_at": "zone-boundary point k = (1, 0, 0)", "conduction_bottom_at": "zone-boundary point k = (1, 0, 0)", "valence_spin_splitting_meV": 0, "valence_spin_splitting_coefficient_α_eV_Å": 0, "conduction_spin_splitting_meV": 0, "conduction_spin_splitting_coefficient_α_eV_Å": 0}, "structure": {"cell": {"a": 8.191, "b": 5.57, "c": 5.6}, "sites": [["Ta", "4c", 0, 0.2239, 0.25], ["O", "4a", 0, 0, 0], ["F", "4b", 0, 0.5, 0], ["F", "8g", 0.2245, 0.2899, 0.25]], "relaxed_in": "r²SCAN+rVV10", "starting_structure": "a calculated one from the Open Quantum Materials Database"}, "ground_state": {"method": "r²SCAN+rVV10", "program": "dft", "energy_above_hull_meV_per_atom": 0, "magnetic_order": "none"}, "notes_on_the_results": {"notes": ["Without the coupling, neither edge is a threefold level that lies clear of the other bands, so no split-off energy is given."]}, "run_times": {"this_property": ["r²SCAN single point, 2 runs (10 atoms): 6 s (72 k-points) and 9 s (300 k-points) on 4 vCPUs (AMD EPYC).", "r²SCAN single point with band energies, 2 runs (10 atoms, 72 k-points): 5 s (bands at 4 k-points) and 8 s (bands at 92 k-points) on 4 vCPUs (AMD EPYC).", "r²SCAN+SOC single point with band energies (10 atoms, 72 k-points, with a search for the band edges over many further k-points): 4 s on 16 vCPUs (AMD EPYC).", "Together these used 2.9 vCPU-minutes."]}}